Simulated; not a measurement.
{"formula": "C6H5BrN2O", "space_group": "P2_1/c", "property": "refractive index and optical absorption", "method": {"name": "r²SCAN+rVV10 by independent particles, moved to HSE06's gap, without excitons, local fields, phonons or spin–orbit coupling", "program": "dft", "known_error": "In our tests on three crystals of molecules or rare-gas atoms the refractive index was 6 to 9% too high, partly because their relaxed cells are denser than the measured ones."}, "notes": ["Local fields, which are strong in a molecule or a molecular ion, would lower the index most along its bonds, and can halve the birefringence, though they hardly changed a carbonate's.", "The onsets rest on HSE06's gap, which is too narrow in such crystals, and leave out excitons, which lower a real edge and so take back much of that error, or reverse it. In our two tests, that gap lay 0.3 and 0.4 eV above the measured edge of absorption.", "The remaining notes are on the crystal's structure and ground state.", "In a crystal of molecules, the gap in r²SCAN+rVV10 was typically 35 to 45% narrower than by G₀W₀ in our tests."], "values": {"refractive_index_at_long_wavelengths": 1.8, "electronic_permittivity": 3.24, "refractive_index_at_589_nm": 1.85, "refractive_index_at_589_nm_by_polarisation": {"at 44° from c": 1.56, "along b": 1.92, "at 36° from a": 2.03}, "birefringence_at_long_wavelengths": 0.418, "birefringence_at_589_nm": 0.464, "abbe_number": 23, "onset_of_direct_absorption_at_1_per_μm_eV": 4.34, "onset_above_band_gap_eV": 0.01, "onset_of_direct_absorption_at_10_per_μm_eV": 4.6, "direct_absorption_at_589_nm_per_μm": 0, "efficiency_of_an_ideal_solar_cell_0.5_μm_thick_by_direct_absorption_percent": 0.0}, "structure": {"cell": {"a": 12.791, "b": 6.322, "c": 8.341, "beta": 98.14}, "sites": [["C", "4e", 0.1052, 0.098, 0.1435], ["C", "4e", 0.1843, 0.5167, 0.5598], ["C", "4e", 0.1943, 0.7341, 0.5755], ["C", "4e", 0.2704, 0.6641, -0.0001], ["C", "4e", 0.3203, 0.0021, 0.9143], ["C", "4e", 0.3372, 0.7155, 0.4195], ["H", "4e", 0.0184, 0.135, 0.638], ["H", "4e", 0.092, 0.1638, 0.4756], ["H", "4e", 0.1427, 0.6806, 0.1451], ["H", "4e", 0.2782, 0.4933, 0.0042], ["H", "4e", 0.3993, 0.7128, 0.8625], ["O", "4e", 0.0755, 0.019, 0.2657], ["N", "4e", 0.072, 0.216, 0.5824], ["N", "4e", 0.2455, 0.101, 0.9764], ["Br", "4e", 0.4139, 0.1776, 0.8123]], "relaxed_in": "r²SCAN+rVV10", "starting_structure": "a measured one from the Crystallography Open Database"}, "ground_state": {"method": "r²SCAN+rVV10", "program": "dft", "energy_above_hull_meV_per_atom": 263, "magnetic_order": "none"}, "notes_on_the_results": {"notes": ["Every transition is moved up by 0.84 eV, which makes the least direct gap 4.33 eV, as in HSE06. That is also its band gap.", "The transition across r²SCAN+rVV10's least direct gap, at Γ, is weak: its Kane energy 2|p|²/m is 0.28 eV, as a mean over polarisations. The first transition at that point whose mean Kane energy is 1 eV or more lies 0.41 eV higher.", "Some polarisation reaches 1 per μm at 4.33 eV, and at 4.57 eV all of them do, a spread of 0.25 eV. The first polarisation lies along b and the last at 30° from c, 90° apart.", "Up to 11 eV, the mean ε₂, smoothed by 0.1 eV, has 5 peaks, of which the lowest in energy and the most prominent are 2.8 at 4.8 eV, 4.3 at 5.7 eV, 2.6 at 6.8 eV and 2.4 at 9.5 eV.", "The remaining notes are on the crystal's structure and ground state.", "Its volume ends 6% smaller than in the measured structure from which it began. The calculation leaves out thermal and zero-point expansion."]}, "run_times": {"this_property": ["HSE06 single point with band energies (60 atoms, 12 k-points, bands at 8 k-points): 25 s on 32 vCPUs (AMD EPYC).", "r²SCAN+rVV10 single point with independent-particle optics (60 atoms, 32 k-points, 16-point k-mesh for the optics, 259 bands, k·p interpolation between the k-points): 38 s on 16 vCPUs (AMD EPYC).", "r²SCAN+rVV10 single point with independent-particle optics (60 atoms, 32 k-points, 1 k-point for the optics, 87 empty bands): 33 s on 16 vCPUs (AMD EPYC).", "Together these used 32 vCPU-minutes."]}}